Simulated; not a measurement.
{"formula": "Sm2O3", "space_group": "C2/m", "property": "relaxed structure and ground state", "method": {"name": "PBEsol", "program": "our DFT code", "in_general": "The crystal is relaxed with density functional theory in our DFT code, a plane-wave PAW code, using PBEsol, a GGA functional, with spin. DFT starts from a learned potential's guess (PET-MAD or PET-OMat) where that lies near the starting structure, and from the starting structure too where the guess goes far. A few collinear magnetic orders are tried wherever a moment survives, and the relaxation keeps the starting symmetry unless such an order lowers it. All this is at 0 K, for perfectly ordered crystals, without zero-point energy, spin–orbit coupling, a Hubbard U or long-range dispersion forces.", "caveats": ["Holding 4f in the core can leave false steps in formation energy against La and Lu, which keep it in the valence. We haven't measured them in PBEsol. A frozen 4f shell overstates the lanthanides' contraction. In our r²SCAN tests against measured cells, insulators' volumes were typically 2% too large with Pr or Nd and 1 to 2% too small with Dy to Tm, against 0.5% too large with Y, La or Lu.", "Our PAW files hold the 4f electrons of Sm in the core, as those of a trivalent ion, so its 4f moments and levels are left out unless a method treats that shell by name."]}, "notes": ["Sm is calculated as trivalent, with its 4f electrons held in the core, so their moment and levels are left out. Its PAW file is pslibrary's, regenerated by Quantum ESPRESSO 7.5's atomic code with an added f projector that was set by agreement with VASP.", "Holding 4f in the core can leave false steps in formation energy against La and Lu, which keep it in the valence. We haven't measured them in PBEsol. A frozen 4f shell overstates the lanthanides' contraction. In our r²SCAN tests against measured cells, insulators' volumes were typically 2% too large with Pr or Nd and 1 to 2% too small with Dy to Tm, against 0.5% too large with Y, La or Lu."], "values": {"volume_Å3_per_atom": 14.68, "density_g_per_cm3": 7.89, "formation_energy_eV_per_atom": -3.467, "band_gap_eV": 3.74, "least_direct_gap_eV": 3.86, "magnetic_order_without_4f_moments": "none"}, "structure": {"cell": {"a": 14.116, "b": 3.597, "c": 8.801, "beta": 99.86}, "sites": [["Sm", "4i", 0.1348, 0, 0.4877], ["Sm", "4i", 0.1902, 0, 0.1376], ["Sm", "4i", 0.4663, 0, 0.1883], ["O", "2a", 0, 0, 0], ["O", "4i", 0.0265, 0, 0.6555], ["O", "4i", 0.2965, 0, 0.3739], ["O", "4i", 0.3247, 0, 0.0274], ["O", "4i", 0.3708, 0, 0.7148]], "relaxed_in": "PBEsol", "starting_structure": "a measured one from the Crystallography Open Database", "before_relaxation": {"space_group": "C2/m", "cell": {"a": 14.197, "b": 3.627, "c": 8.856, "beta": 99.99}, "sites": [["Sm", "4i", 0.1346, 0, 0.49], ["Sm", "4i", 0.19, 0, 0.1378], ["Sm", "4i", 0.4663, 0, 0.1879], ["O", "2a", 0, 0, 0], ["O", "4i", 0.0259, 0, 0.6562], ["O", "4i", 0.2984, 0, 0.3738], ["O", "4i", 0.325, 0, 0.0265], ["O", "4i", 0.3711, 0, 0.7136]]}}, "measured": ["Measured at an unlisted temperature: a = 14.197 Å, b = 3.627 Å, c = 8.856 Å and β = 99.99° (Schleid and Meyer, Journal of the Less-Common Metals 149, 73, 1989; COD 1530724). The relaxed volume is 2.0% smaller. In the measured cell, the relaxed fractional coordinates put every atom within 0.03 Å of its measured place."], "notes_on_the_results": {"notes": ["Relaxed Sm₂O₃: space group C2/m, 15 atoms in the primitive cell, 14.68 Å³ per atom, 7.89 g/cm³", "Neighbours: Sm1 and Sm2 have 7 O at 2.28 to 2.75 Å. Sm3 has 7 O (6 at 2.24 to 2.54 and 1 at 3.12 Å). O1 has 6 Sm (4 at 2.54 and 2 at 2.75 Å). O2 has 4 Sm (2 at 2.26, 1 at 2.30 and 1 at 2.41 Å). O3 has 5 Sm (3 at 2.29 to 2.35, 1 at 2.64 and 1 at 3.12 Å). O4 has 4 Sm (1 at 2.24, 1 at 2.28 and 2 at 2.30 Å). O5 has 5 Sm (1 at 2.31, 2 at 2.46 and 2 at 2.52 Å). The shortest Sm–Sm distance is 3.31 Å.", "Formation energy: −3.467 eV per atom, from rhombohedral Sm (space group R-3m) and O₂ molecules.", "Magnetism: no moments survive from a start with parallel spins. Sm's 4f moment is left out, since its 4f electrons are held in the core.", "Band gap (PBEsol): 3.74 eV, indirect, from a point near k = (0, 0.52, 0) to the zone-boundary point k = (1, 0, 0). The least direct gap is 3.86 eV, at a point near k = (0.88, 0, −0.06). Here k is in the reciprocal axes of the conventional cell."]}, "run_times": {"this_calculation": ["Our DFT code, PBEsol single point, 2 runs (15 atoms): 19 s (60 k-points, spin-polarised) and 19 s (225 k-points) on 4 vCPUs.", "Our DFT code, PBEsol relaxation (15 atoms, 60 k-points, 7 steps): 27 s on 4 vCPUs (AMD EPYC).", "Our DFT code, PBEsol single point with band energies, 3 runs (15 atoms, 60 k-points): from 9 s (bands at 18 k-points) to 14 s (bands at 90 k-points) on 4 vCPUs, summing to 32 s.", "Together these used 6.5 vCPU-minutes."]}}